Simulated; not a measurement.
{"formula": "Li4NiTiO6", "space_group": "C2", "property": "relaxed structure and formation energy", "method": {"name": "r²SCAN+U (U = 2.4 eV on Ni and 1.4 eV on Ti)", "program": "dft", "known_error": "On oxides and halides with a U in our tests, it missed measured formation enthalpies by 0.03 eV per atom and volumes by 1% on average. Its competing phases and elements may have used any of our builds. Put on one zero, their energies agreed within 0.13 meV per atom in nine of ten, but about one magnetic run in fifty ended in another state."}, "notes": ["A learned potential took the relaxation's first steps, and DFT finished it. No distortion of lower symmetry was looked for, except any that an order of spins or orbitals brings, so the crystal may be unstable against one.", "The hull is built from a list of measured and predicted phases of these elements, in the same method. Most of those were relaxed by a learned potential and then loosely by DFT, which in a few left the potential's cell as it was.", "The energies of the metals with a U, and of O₂, F₂ and Cl₂, each have a shift that is fitted to measured formation enthalpies.", "A label such as Li1 counts that element's sites, in the structure's order.", "The formation energy is relative to bcc Li, Ni's fitted energy, Ti's fitted energy and O₂'s fitted energy.", "Our list of phases has no other structure of this formula, so none was compared.", "In a compound of low-spin Fe, Co or Ni without moments, the gap in r²SCAN+U can be too wide as well as too narrow."], "values": {"formation_energy_eV_per_atom": -2.225, "energy_above_hull_meV_per_atom": 16, "band_gap_eV": 1.95, "gap_is_direct": false, "least_direct_gap_eV": 2.23, "density_g_per_cm3": 3.8, "volume_Å3_per_atom": 8.39, "magnetic_order": "none", "dimensions_of_bonding": 3, "is_polar": true, "nearest_neighbours_Å": {"Ni–O": 1.88, "Ti–O": 1.95, "Li–O": 1.99}, "neighbours": {"Li1 and Li2": "6 O at 2.02 to 2.18 Å [LiO₆ octahedron, angles 81 to 102°]", "Li3": "6 O (2 at 1.99, 2 at 2.01 and 2 at 2.32 Å) [LiO₆ octahedron, uneven bonds, angles 82 to 101°]", "Li4": "6 O (4 at 2.07 and 2 at 2.08 Å) [LiO₆ octahedron, angles 82 to 96°]", "Ni": "6 O (4 at 1.88 and 2 at 1.90 Å) [NiO₆ octahedron, angles 86 to 93°]", "Ti": "6 O (2 at 1.95 and 4 at 1.96 Å) [TiO₆ octahedron, angles 82 to 93°]", "O1, O2 and O3": "1 Ni at 1.88 to 1.90 Å, 1 Ti at 1.95 to 1.96 Å and 4 Li at 1.99 to 2.32 Å"}, "shortest_distances_of_other_pairs_Å": {"Li–Li": 2.69, "Li–Ni": 2.81, "Li–Ti": 2.85, "Ni–Ti": 2.86}, "lowest_mixture_of_other_formulas": [{"formula": "Li2NiO3", "space_group": "C2/m", "share_of_atoms": 0.5, "formation_energy_eV_per_atom": -1.604, "structure_is_from": "the Materials Project"}, {"formula": "Li2TiO3", "space_group": "C2/c", "share_of_atoms": 0.5, "formation_energy_eV_per_atom": -2.877, "structure_is_from": "the Materials Project"}], "energy_above_that_mixture_meV_per_atom": 16}, "structure": {"cell": {"a": 4.947, "b": 8.582, "c": 5.017, "beta": 109.01}, "sites": [["Li", "2a", 0, 0, 0], ["Li", "2a", 0, 0.3233, 0], ["Li", "2a", 0, 0.6369, 0], ["Li", "2b", 0, 0.1572, 0.5], ["Ni", "2b", 0, 0.4901, 0.5], ["Ti", "2b", 0, 0.8232, 0.5], ["O", "4c", 0.2183, 0.6518, 0.7296], ["O", "4c", 0.2393, 0.4809, 0.2759], ["O", "4c", 0.2445, 0.3392, 0.7262]], "relaxed_in": "r²SCAN+U (U = 2.4 eV on Ni and 1.4 eV on Ti)", "before_relaxation": {"source": "a calculated one from the Open Quantum Materials Database", "space_group": "C2", "cell": {"a": 4.954, "b": 8.566, "c": 5.022, "beta": 109.42}, "sites": [["Li", "2a", 0, 0, 0], ["Li", "2a", 0, 0.3222, 0], ["Li", "2a", 0, 0.6449, 0], ["Li", "2b", 0, 0.1572, 0.5], ["Ni", "2b", 0, 0.4901, 0.5], ["Ti", "2b", 0, 0.8238, 0.5], ["O", "4c", 0.221, 0.6511, 0.7312], ["O", "4c", 0.2365, 0.4822, 0.2755], ["O", "4c", 0.2455, 0.3388, 0.7291]]}}, "notes_on_the_results": {"notes": ["Through their 6 O, Li1 to Li3 each share edges with 8 Li, 2 Ni and 2 Ti, and corners with 2 Li (Li–O–Li 170 to 172°), 2 Ni and 2 Ti. Through its 6 O, Li4 shares edges with 6 Li, 3 Ni and 3 Ti, and corners with 6 Li (Li–O–Li 170 to 172°). Through its 6 O, Ni shares edges with 9 Li and 3 Ti, and corners with 6 Li. Through its 6 O, Ti shares edges with 9 Li and 3 Ni, and corners with 6 Li.", "No moments survive from a start with parallel spins.", "Occupations of the d shells' natural orbitals, out of 1 for each spin, with U = 2.4 eV on Ni and 1.4 eV on Ti: Ni, 1.00 × 3, 0.53 × 2 in both spins; Ti, 0.30 × 2, 0.17 × 2, 0.16 in both spins.", "The band gap is indirect, from the zone-boundary point k = (0, 1, 0) to a point near k = (0.16, 1, 0.38). The least direct gap lies at the zone-boundary point k = (0.5, 0.5, 0). Here k is in the reciprocal axes of the conventional cell."]}, "run_times": {"relaxation_and_ground_state": ["The learned potential PET-OMat, first guess at the structure, which DFT may not use (12 atoms): 10 s on 4 vCPUs (AMD EPYC).", "r²SCAN+U single point, 3 runs (12 atoms): from 19 s to 33 s (both of those: 100 k-points, spin-polarised) on 4 vCPUs (Intel Xeon), summing to 79 s.", "r²SCAN+U relaxation (12 atoms, 100 k-points, 5 steps): 21 s on 4 vCPUs (Intel Xeon).", "r²SCAN+U single point with band energies, 2 runs (12 atoms, 448 k-points): 6 s (bands at 194 k-points) and 8 s (bands at 60 k-points) on 16 vCPUs.", "Together these used 11 vCPU-minutes."]}}